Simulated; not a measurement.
{"formula": "Sr3Fe2O5Br2", "space_group": "I4/mmm", "property": "magnetocrystalline anisotropy and orbital moments", "method": {"name": "r²SCAN with spin–orbit coupling, in the projected form, by second variation", "program": "dft", "known_error": "On insulators with first-row d³ or high-spin d⁵ ions in our tests, it missed the measured anisotropy by up to 0.35 meV per magnetic atom. On eight of those in the DFT code, second variation missed by up to 0.13 meV, which was half of that crystal's measured value, and gave the wrong sign for one with a tiny anisotropy. r²SCAN has no unique form for spins that can tilt. On 60 random magnets with small cells, in the DFT code but with older PAW data and coarser k-meshes, the spin–orbit part in its multicollinear form, which we trust less, differed from the projected form's by a median of 21%, and had the other sign for 6. In the projected form, second variation came within 10% of self-consistent runs for 56 of the 58 of those that had both."}, "notes": ["Spin–orbit coupling is added to the collinear state by second variation. In r²SCAN the spin moments within atomic spheres are Fe ±3.60 μB. This calculation leaves out the U, so its moments and gap differ from the ground state's. Without spin–orbit coupling, and on a rough k-mesh, the gap is about 1.8 eV.", "The anisotropy is for 0 K, and includes the dipolar energy. We haven't tested the orbital moments against measurements.", "The remaining notes are on the crystal's structure and ground state.", "In our tests on oxides, the gap in r²SCAN with a U missed measured ones by 0.5 eV on average, and was about as often too wide as too narrow.", "r²SCAN+U+rVV10 can choose the wrong magnetic order, or give one to a crystal that really has none."], "caution": "Some of these results are doubtful; see the notes after them.", "structure": {"cell": {"a": 3.956, "c": 25.349}, "sites": [["Sr", "2a", 0, 0, 0], ["Sr", "4e", 0, 0, 0.1457], ["Fe", "4e", 0, 0, 0.4261], ["O", "2b", 0, 0, 0.5], ["O", "8g", 0, 0.5, 0.0836], ["Br", "4e", 0, 0, 0.3]], "relaxed_in": "r²SCAN+U+rVV10 (U = 2.5 eV on Fe)", "starting_structure": "a measured one from the Crystallography Open Database"}, "values": {"anisotropy_constant_MJ_per_m3": -0.27, "anisotropy_energy_meV_per_magnetic_atom": -0.17, "easy_plane_at_right_angles_to": "c", "direction_is_clear_of_the_known_error": false, "orbital_moments_μB": {"spins along c": {"Fe": 0.018}, "spins along [110]": {"Fe": 0.018}}}, "measured": ["The measured direction of the moments is in the basal plane, at 2 K, by neutron diffraction, on a powder (Knee et al., Solid State Sciences, 2004).", "A measured direction is that of the real order, which may not be the calculated one, and can change with temperature."], "ground_state": {"method": "r²SCAN+U+rVV10", "program": "dft", "energy_above_hull_meV_per_atom": 0, "magnetic_order": "antiferromagnetic"}, "notes_on_the_results": {"notes": ["In the calculated order, spins are opposed in all of the Fe–Fe pairs at 3.75 Å and in all at 3.96 Å. The real crystal's pattern can be another.", "The spins come out lying in the plane at right angles to c. Along c they cost 0.166 meV per magnetic atom more, so K = −0.268 MJ/m³. In our tests on insulators semilocal functionals have missed by as much as this K, so which direction is easiest is in some doubt. The order has less symmetry than the crystal, and this is for the domain whose spins are reversed by the shortest step along [1 −1 1] and kept by that along [111].", "In meV per magnetic atom, the energy along [110] less that along c is made of −0.175 from spin–orbit coupling in second variation and +0.009 from the dipolar fields between the atoms (without a sample's shape). Half the change in each element's spin–orbit energy is Sr −0.006, Fe −0.180, O +0.011, Br −0.004. That splits what two elements cause together equally between them, and would add up to the first part if second order were exact.", "Orbital moments are means over a site's atoms, projected on orthogonalised (Löwdin) atomic orbitals, in second variation, and positive where parallel to the atom's spin.", "The dipolar part is summed over the spin density of the run without spin–orbit coupling. It leaves out each atom's field on itself, taking an atom to be all the points that lie nearest to it. With touching spheres as the atoms, it would be +0.020 meV per magnetic atom, in place of +0.009.", "In its projected form, r²SCAN sees the spin density only along the direction that is being tested, so a tilt of the spins away from that direction has no exchange field.", "The finest k-mesh has 256 points, with a smearing of 0.05 eV. The directions are compared by their free energies at that smearing. The PAW data and the cutoff, of 594 eV, are the defaults of the DFT code."]}, "run_times": {"this_property": ["r²SCAN single point (24 atoms, 32 k-points, spin-polarised): 26 s on 4 vCPUs (Intel Xeon).", "NumPy and SciPy, dipolar sum over the spin density: 19 s on 4 vCPUs (Intel Xeon).", "r²SCAN single point with force-theorem magnetic anisotropy, continued from the converged state, 2 runs (24 atoms, 32 k-points, spin-polarised): 1.7 min and 5.0 min (256-point k-mesh for the non-self-consistent bands) on 4 vCPUs (Intel Xeon).", "Together these used 30 vCPU-minutes."]}}